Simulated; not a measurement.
{"formula": "CaScGa2", "space_group": "Amm2", "property": "Bader charges", "method": {"name": "r²SCAN, with Bader's analysis of the density", "program": "our DFT code", "known_error": "In our tests on over 100 crystals, our DFT code's and VASP's mean charges of an element differed by 0.01 e in the median, and by about 0.3 e at most, in perchlorates, where our DFT code's match a calculation with all the electrons."}, "notes": ["Sites are numbered by element in the order of the structure's list, and are given only where an element's atoms differ by 0.05 e or more.", "A Bader charge is not an oxidation state: in a salt it's usually smaller, and in an alloy it also counts how the atoms share the space.", "Our own script averages the atoms' charges, and gives any maximum of the density on a bond between two like atoms of a non-metal or metalloid to those atoms.", "Electrons between the atoms, as in an electride, count as an atom's unless the density has a maximum there."], "values": {"mean_charges_e": {"Ca": 1.34, "Sc": 1.47, "Ga": -1.4}, "charges_of_unlike_sites_e": {"Ga1": -1.45, "Ga2": -1.36}, "mean_basin_volumes_Å3": {"Ca": 14.5, "Sc": 14.6, "Ga": 31.1}}, "structure": {"cell": {"a": 4.069, "b": 4.139, "c": 10.836}, "sites": [["Ca", "2a", 0, 0, 0], ["Sc", "2b", 0.5, 0, 0.2774], ["Ga", "2a", 0, 0, 0.7231], ["Ga", "2b", 0.5, 0, 0.5796]], "relaxed_in": "r²SCAN", "starting_structure": "a calculated one from the Open Quantum Materials Database"}, "ground_state": {"method": "r²SCAN", "program": "our DFT code", "energy_above_hull_meV_per_atom": 70, "magnetic_order": "none"}, "run_times": {"this_property": ["Our DFT code, r²SCAN single point with Bader charges (4 atoms, 2,304 k-points): 76 s on 4 vCPUs (Intel Xeon)."]}}